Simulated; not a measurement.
{"formula": "BaCuF6", "space_group": "P-1", "property": "band gap and magnetic moments under pressure", "method": {"name": "r²SCAN, from cells of slightly less and more volume with the shape and atoms relaxed, at 0 K", "program": "dft", "known_error": "In our tests of r²SCAN on nine mostly stiff crystals without moments, the gap's dE/d ln V was on average 1.0 eV from the measured one and its dE/dP 7 meV per GPa, though a soft crystal's error per GPa can be many times that, and those tests say nothing of a magnet's slopes."}, "notes": ["The remaining notes are on the crystal's structure and ground state.", "r²SCAN can choose the wrong magnetic order, or give one to a crystal that really has none."], "caution": "Some of these results are doubtful; see the notes after them.", "values": {"gap_slope_with_pressure_meV_per_GPa": -5.4, "gap_slope_with_log_volume_eV": 0.24, "least_direct_gap_slope_with_log_volume_eV": 0.21, "log_moment_slope_with_log_volume": -0.16, "hydrostatic_bulk_modulus_GPa": 44.2}, "structure": {"cell": {"a": 4.655, "b": 4.839, "c": 4.952, "alpha": 97.47, "beta": 98.89, "gamma": 98.61}, "sites": [["Ba", "1a", 0, 0, 0], ["Cu", "1h", 0.5, 0.5, 0.5], ["F", "2i", 0.185, 0.5669, 0.282], ["F", "2i", 0.2782, 0.1919, 0.5661], ["F", "2i", 0.4235, 0.731, 0.8158]], "relaxed_in": "r²SCAN", "starting_structure": "a calculated one from the Open Quantum Materials Database"}, "ground_state": {"method": "r²SCAN", "program": "dft", "energy_above_hull_meV_per_atom": 2, "band_gap_eV": 0.38, "magnetic_order": "antiferromagnetic"}, "notes_on_the_results": {"notes": ["With 1% less and more volume (steps of 0.01 in ln V), and the shape and atoms relaxed, in the same magnetic order, the pressure changes by +0.45 and −0.43 GPa, which is a bulk modulus of 44.2 GPa. Each 1% of volume changes a by 0.28%, b by 0.45% and c by 0.33%, and the angles too.", "The r²SCAN gap changes by −4 meV when squeezed and by +1 meV when stretched, so dE/d ln V is 0.24 eV and dE/dP is −5.4 meV per GPa. The two sides differ, so that slope is rough.", "The least direct gap changes by −4 meV when squeezed and by +1 meV when stretched, so its dE/d ln V is 0.21 eV and its dE/dP is −4.8 meV per GPa. The two sides differ, so that slope is rough.", "The integral of the spin density's size, which is 0.14 μB per atom, changes by +0.17% when squeezed and by −0.16% when stretched, so d ln m/d ln V is −0.16.", "A slope of under 1 eV in the volume is within the method's error, so even its sign is unsure.", "The remaining notes are on the crystal's structure and ground state.", "Without a U, the gap in r²SCAN of a compound with moments on an open d shell can be several times too narrow."]}, "run_times": {"this_property": ["r²SCAN relaxation in a fixed cell, 11 runs (16 atoms, 180 k-points, spin-polarised): from 23 s (5 steps) to 63 s (6 steps) on 16 vCPUs, summing to 6.8 min.", "r²SCAN single point with band energies, 3 runs (16 atoms, 180 k-points, bands at 66 k-points, spin-polarised): 15 to 47 s each on 16 vCPUs, summing to 86 s.", "Together these used 2.2 vCPU-hours."]}}